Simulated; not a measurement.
{"formula": "Ti3WN4", "space_group": "Pm-3m", "property": "phonon-limited electrical resistivity", "method": {"name": "An attempt at harmonic phonons and their coupling to the electrons by linear response in PBEsol, with spin–orbit coupling", "program": "dft", "known_error": "In our tests on 16 heavy metals it gave 0.6 to 1.3 times the measured resistivities, and typically 0.85 times."}, "notes": ["The second relaxation has no spin–orbit coupling.", "It's in PBEsol since the DFT code's linear response in r²SCAN doesn't take spin–orbit coupling."], "structure": {"cell": {"a": 4.253}, "sites": [["Ti", "3c", 0, 0.5, 0.5], ["W", "1a", 0, 0, 0], ["N", "1b", 0.5, 0.5, 0.5], ["N", "3d", 0.5, 0, 0]], "relaxed_in": "r²SCAN", "starting_structure": "an ordered model of a disordered alloy, made by putting other elements into a structure from the Materials Project or the Crystallography Open Database and relaxing it with the learned potential PET-OMat"}, "values": {"resistivity_300K_microohm_cm": null}, "ground_state": {"method": "r²SCAN", "program": "dft", "energy_above_hull_meV_per_atom": 138, "magnetic_order": "none"}, "notes_on_the_results": {"notes": ["No value is given. In PBEsol it has an imaginary harmonic phonon, of 11.8i meV at Γ. The crystal may distort, or be held by its atoms' own motion, or the functional may be wrong. Over the three modes of that frequency, N has 47% of the atoms' mean square displacement, Ti 42% and W 11%. Of the mean square motion between N and its nearest neighbours (Ti and W), nearly all is across the bonds. The run stops at the first phonon past about 2.5i meV, so any that it hadn't reached may be more strongly imaginary. For the linear response, the crystal was first relaxed again in PBEsol, where its volume is 1.9% smaller."]}, "run_times": {"this_property": ["PBEsol single point, 2 runs (8 atoms): 5 s (108 k-points) and 6 s (1,372 k-points) on 4 vCPUs (AMD EPYC).", "PBEsol relaxation (8 atoms, 500 k-points, 5 steps): 7 s on 4 vCPUs (AMD EPYC).", "PBEsol+SOC DFPT electron–phonon coupling with its ground state, Boltzmann resistivity and Eliashberg equations, stopped early after an imaginary phonon (8 atoms, 9×9×9 k-mesh, 3×3×3 q-mesh): 1.8 min on 60 vCPUs (Intel Xeon).", "Together these used 1.8 vCPU-hours."]}}